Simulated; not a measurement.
{"formula": "PbErInCl6", "space_group": "P-31c", "property": "effective masses", "method": {"name": "r²SCAN+rVV10 without spin–orbit coupling or phonons, as the bare bands' conductivity masses, averaged over each edge's carriers at 300 K", "program": "Our DFT code and BoltzTraP2 26.3.1", "known_error": "Without spin–orbit coupling, masses in compounds of Tl, Pb, Bi, Po or At can be far off, and in our tests on two lead chalcogenides were about four times the measured ones or more."}, "notes": ["A carrier's mass is the harmonic mean over directions.", "The distance to the next band is the least at one k-point, among the states within 0.1 eV of the edge.", "Spin–orbit coupling on its heavy atoms can change the masses markedly.", "Real 4f levels, which are left out, can lie within the gap, and then take the place of a band edge.", "The remaining notes are on the crystal's structure and ground state.", "Er is calculated as trivalent, with its 4f electrons held in the core, so their moment and levels are left out. Its PAW file is pslibrary's, regenerated with an added f projector that was set by agreement with VASP.", "The gap in r²SCAN+rVV10 is usually too narrow, but the 4f levels that are left out, above all Pr's and Tb's, can really lie inside a wide gap, and make the real one narrower still.", "With spin–orbit coupling a gap in r²SCAN+rVV10 is usually too narrow, so it needn't be nearer the real one than the gap without.", "The ground state's values with spin–orbit coupling are our DFT code's without it, plus the changes that VASP finds in r²SCAN, since our DFT code can't add it with our PAW files that hold 4f electrons in the core."], "caution": "The crystal's structure or ground state is in some doubt; see the notes after the results.", "values": {"electron_mass_mₑ": 1.4, "electron_masses_by_direction_mₑ": {"in the ab plane": 1.1, "along c": 2.6}, "electron_density_of_states_mass_mₑ": 1.3, "effective_density_of_conduction_states_at_300_K_per_cm3": 3.9e+19, "conduction_bottom_at": "Γ", "distance_to_the_next_conduction_band_eV": 0.03, "hole_mass_mₑ": 2.4, "hole_masses_by_direction_mₑ": {"in the ab plane": 1.7, "along c": 19}, "hole_density_of_states_mass_mₑ": 3.1, "effective_density_of_valence_states_at_300_K_per_cm3": 1.3e+20, "valence_top_at": "Γ", "distance_to_the_next_valence_band_eV": 0.0}, "structure": {"cell": {"a": 7.247, "c": 12.549}, "sites": [["Pb", "2c", "1/3", "2/3", 0.25], ["Er", "2d", "2/3", "1/3", 0.25], ["In", "2b", 0, 0, 0], ["Cl", "12i", 0.0285, 0.3831, 0.6301]], "relaxed_in": "r²SCAN+rVV10", "starting_structure": "a calculated one from the Alexandria database"}, "ground_state": {"method": "r²SCAN+rVV10", "program": "our DFT code", "energy_above_hull_meV_per_atom": 51, "magnetic_order_without_4f_moments": "none"}, "notes_on_the_results": {"notes": ["The remaining notes are on the crystal's structure and ground state.", "The ground state's band edges weren't searched for again with spin–orbit coupling, so its gap with that may be too wide."]}, "run_times": {"this_property": ["Our DFT code, r²SCAN+rVV10 single point with band energies, 5 runs (18 atoms, 32 k-points): from 9 s (bands at 24 k-points) to 74 s (bands at 320 k-points) on 16 vCPUs (Intel Xeon), summing to 2.8 min.", "Our DFT code, r²SCAN+rVV10 single point with band energies (18 atoms, 32 k-points, bands at 3 k-points): 16 s on 4 vCPUs (Intel Xeon).", "BoltzTraP2, band interpolation and Boltzmann transport (18 atoms, 7 bands, 132 irreducible k-points): 9 s on 4 vCPUs (AMD EPYC).", "Together these used 46 vCPU-minutes."]}}